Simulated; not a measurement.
{"formula": "CaGa2Sb2O7", "space_group": "R32", "property": "Bader charges", "method": {"name": "r²SCAN, with Bader's analysis of the density", "program": "our DFT code", "known_error": "In our tests on over 100 crystals, our DFT code's and VASP's mean charges of an element differed by 0.01 e in the median, and by about 0.3 e at most, in perchlorates, where our DFT code's match a calculation with all the electrons."}, "notes": ["Sites are numbered by element in the order of the structure's list, and are given only where an element's atoms differ by 0.05 e or more.", "A Bader charge is not an oxidation state: in a salt it's usually smaller, and in an alloy it also counts how the atoms share the space.", "Our own script averages the atoms' charges, and gives any maximum of the density on a bond between two like atoms of a non-metal or metalloid to those atoms.", "The values leave out spin–orbit coupling.", "The remaining notes are on the crystal's structure and ground state.", "The gap in r²SCAN is typically 20 to 30% too narrow, by our tests."], "structure": {"cell": {"a": 5.334, "c": 23.166}, "sites": [["Ca", "3a", 0, 0, 0], ["Ga", "6c", 0, 0, 0.4221], ["Sb", "6c", 0, 0, 0.2237], ["O", "3b", 0, 0, 0.5], ["O", "18f", 0.0115, 0.6446, 0.9361]], "relaxed_in": "r²SCAN", "starting_structure": "a calculated one, made by putting other elements into a structure from the Materials Project or the Crystallography Open Database and relaxing it with the learned potential PET-OMat"}, "values": {"mean_charges_e": {"Ca": 1.69, "Ga": 1.93, "Sb": 1.87, "O": -1.33}, "charges_of_unlike_sites_e": {"O1": -1.38, "O2": -1.32}, "mean_basin_volumes_Å3": {"Ca": 13.1, "Ga": 8.7, "Sb": 22.4, "O": 16.4}}, "ground_state": {"method": "r²SCAN", "program": "our DFT code", "energy_above_hull_meV_per_atom": 56, "magnetic_order": "none"}, "run_times": {"this_property": ["Our DFT code, r²SCAN single point with Bader charges (12 atoms, 196 k-points): 19 s on 4 vCPUs (AMD EPYC)."]}}